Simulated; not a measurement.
{"formula": "V2Fe3Pt3", "space_group": "Pmmm", "property": "magnetic moments under pressure", "method": {"name": "r²SCAN, from cells of slightly less and more volume with the shape and atoms relaxed, at 0 K", "program": "dft", "known_error": "In our tests of r²SCAN on three strongly magnetic metals, the net moment's fall with pressure was within 12% of the measured one in two of them, but three times too small in YFe₂, and in 29 crystals whose d ln m/d ln V was 1 or more, another meta-GGA found no magnetic order in half, and typically differed by a factor of two in the rest."}, "notes": ["The values leave out spin–orbit coupling.", "The remaining notes are on the crystal's structure and ground state.", "r²SCAN puts the magnetic metals Cr, Fe and Co too low in energy beside many of their compounds, so one that has been made can seem unstable, most of all where that element is among its competing phases.", "r²SCAN can give a metal moments that are too large, or that the real one lacks, and can choose the wrong order."], "values": {"log_moment_slope_with_log_volume": 1.08, "hydrostatic_bulk_modulus_GPa": 189}, "structure": {"cell": {"a": 3.778, "b": 3.819, "c": 7.563}, "sites": [["V", "2q", 0, 0, 0.2413], ["Fe", "1b", 0.5, 0, 0], ["Fe", "1e", 0, 0.5, 0], ["Fe", "1g", 0, 0.5, 0.5], ["Pt", "1d", 0.5, 0, 0.5], ["Pt", "2t", 0.5, 0.5, 0.2427]], "relaxed_in": "r²SCAN", "starting_structure": "a calculated one from the Alexandria database"}, "ground_state": {"method": "r²SCAN", "program": "dft", "energy_above_hull_meV_per_atom": 31, "magnetic_order": "ferrimagnetic"}, "notes_on_the_results": {"notes": ["With 2% less and more volume (steps of 0.02 in ln V), and the shape and atoms relaxed, in the same magnetic order, the pressure changes by +3.98 and −3.58 GPa, which is a bulk modulus of 189 GPa. Each 1% of volume changes a by 0.36%, b by 0.30% and c by 0.34%.", "The integral of the spin density's size, which is 1.77 μB per atom, changes by −2.19% when squeezed and by +2.14% when stretched, so d ln m/d ln V is 1.08. The net moment changes by −0.014 and +0.022 μB per formula unit."]}, "run_times": {"this_property": ["r²SCAN relaxation in a fixed cell, 6 runs (8 atoms, 800 k-points, spin-polarised): from 18 s (1 step) to 42 s (4 steps) on 16 vCPUs (AMD EPYC), summing to 3.0 min."]}}